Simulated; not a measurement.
{"formula": "CaAu8Sb3", "space_group": "P1", "property": "relaxed structure and formation energy", "method": {"name": "r²SCAN", "program": "dft", "known_error": "On compounds other than oxides and halides in our tests, it missed measured formation enthalpies by 0.06 eV per atom and volumes by 1.6% on average. Its competing phases and elements may have used any of our builds. Put on one zero, their energies agreed within 0.13 meV per atom in nine of ten, but about one magnetic run in fifty ended in another state."}, "notes": ["The values with spin–orbit coupling rest on a further run, with no atom moved. All the others leave it out.", "The hull is built from a list of measured and predicted phases of these elements, in the same method. Most of those were relaxed by a learned potential and then loosely by DFT, which in a few left the potential's cell as it was.", "In our tests the cohesive energies of 22 transition metals missed by 0.4 eV per atom on average, and a compound carries its elements' errors in proportion.", "The states at the Fermi level are averaged over about 0.1 eV.", "A label such as Au1 counts that element's sites, in the structure's order.", "The formation energy is relative to fcc Ca, fcc Au and rhombohedral Sb.", "Our list of phases has no other structure of this formula, so none was compared."], "values": {"formation_energy_eV_per_atom": -0.151, "energy_above_hull_meV_per_atom": 98, "cohesive_energy_eV_per_atom": 3.24, "band_gap_eV": 0.0, "states_at_fermi_level_per_eV_per_atom": 0.36, "unenhanced_sommerfeld_coefficient_mJ_per_K2_per_mol_of_atoms": 0.85, "density_g_per_cm3": 13.14, "volume_Å3_per_atom": 20.86, "magnetic_order": "none", "formation_energy_with_spin_orbit_eV_per_atom": -0.147, "band_gap_with_spin_orbit_eV": 0.0, "states_at_fermi_level_with_spin_orbit_per_eV_per_atom": 0.37, "dimensions_of_bonding": 3, "is_polar": true, "nearest_neighbours_Å": {"Au–Au": 2.79, "Au–Sb": 2.8, "Ca–Au": 3.07}, "neighbours": {"Ca": "12 Au at 3.07 to 3.59 Å and 4 Sb (1 at 3.43, 2 at 3.54 and 1 at 3.55 Å)", "Au1": "3 Sb (1 at 2.83, 1 at 2.91 and 1 at 3.22 Å), 6 Au at 2.88 to 2.99 Å and 1 Ca at 3.36 Å", "Au2": "6 Au at 2.82 to 2.95 Å and 4 Sb at 2.87 to 3.42 Å", "Au3": "6 Au at 2.85 to 3.00 Å, 3 Sb (1 at 2.88, 1 at 2.93 and 1 at 2.99 Å) and 1 Ca at 3.50 Å", "Au4 and Au5": "6 Au at 2.82 to 2.91 Å, 4 Sb (2 at 2.92 to 3.15 and 2 at 3.52 to 3.59 Å) and 2 Ca at 3.22 to 3.55 Å [distorted icosahedron]", "Au6": "6 Au at 2.79 to 2.88 Å, 3 Sb (1 at 3.00, 1 at 3.48 and 1 at 3.52 Å) and 3 Ca (1 at 3.09, 1 at 3.29 and 1 at 3.59 Å) [distorted icosahedron]", "Au7": "4 Sb (1 at 2.80 and 3 at 3.25 to 3.47 Å), 6 Au at 2.81 to 3.00 Å and 1 Ca at 3.07 Å", "Au8": "6 Au at 2.79 to 2.91 Å, 4 Sb (1 at 2.93 and 3 at 3.55 to 3.64 Å) and 2 Ca at 3.10 and 3.13 Å [distorted icosahedron]", "Sb1": "11 Au (5 at 2.80 to 3.00 and 6 at 3.42 to 3.65 Å), 3 Ca (1 at 3.43, 1 at 3.54 and 1 at 3.55 Å) and 1 Sb at 3.47 Å", "Sb2": "7 Au at 2.87 to 3.42 Å and 4 Sb at 3.29 to 3.47 Å", "Sb3": "12 Au at 2.88 to 3.64 Å, 3 Sb (1 at 3.29, 1 at 3.31 and 1 at 3.45 Å) and 1 Ca at 3.54 Å"}, "lowest_mixture_of_other_formulas": [{"formula": "CaAu6", "space_group": "C2/c", "share_of_atoms": 0.583, "formation_energy_eV_per_atom": -0.388, "structure_is_from": "OQMD"}, {"formula": "AuSb2", "space_group": "Pa-3", "share_of_atoms": 0.375, "formation_energy_eV_per_atom": -0.059, "structure_is_from": "the Materials Project"}, {"formula": "Au", "share_of_atoms": 0.042}], "energy_above_that_mixture_meV_per_atom": 98}, "structure": {"cell": {"a": 5.608, "b": 5.665, "c": 9.664, "alpha": 72.96, "beta": 72.79, "gamma": 60.1}, "sites": [["Ca", "1a", 0, 0, 0], ["Au", "1a", 0.0264, 0.4364, 0.6803], ["Au", "1a", 0.0963, 0.2051, 0.4309], ["Au", "1a", 0.4444, 0.8729, 0.6604], ["Au", "1a", 0.4657, 0.3976, 0.2055], ["Au", "1a", 0.463, 0.9077, 0.1925], ["Au", "1a", 0.6438, 0.6771, 0.9312], ["Au", "1a", 0.8586, 0.0106, 0.7137], ["Au", "1a", 0.989, 0.4312, 0.1417], ["Sb", "1a", 0.3694, 0.402, 0.8567], ["Sb", "1a", 0.4969, 0.5036, 0.4757], ["Sb", "1a", 0.8354, 0.8818, 0.3896]], "relaxed_in": "r²SCAN", "before_relaxation": {"source": "a calculated one from the Alexandria database", "space_group": "P1", "cell": {"a": 5.637, "b": 5.651, "c": 9.802, "alpha": 73.33, "beta": 73.39, "gamma": 60.11}, "sites": [["Ca", "1a", 0, 0, 0], ["Au", "1a", 0.0208, 0.4347, 0.683], ["Au", "1a", 0.1161, 0.1915, 0.4332], ["Au", "1a", 0.4452, 0.8716, 0.6654], ["Au", "1a", 0.4613, 0.4079, 0.2092], ["Au", "1a", 0.4634, 0.9185, 0.1882], ["Au", "1a", 0.6488, 0.6758, 0.9334], ["Au", "1a", 0.8607, 0.0049, 0.7075], ["Au", "1a", 0.98, 0.4348, 0.1511], ["Sb", "1a", 0.3739, 0.3874, 0.8656], ["Sb", "1a", 0.4957, 0.4983, 0.4882], ["Sb", "1a", 0.859, 0.8624, 0.387]]}}, "notes_on_the_results": {"notes": ["DFT reaches this structure both by itself and after a learned potential has taken the relaxation's first steps. No distortion of lower symmetry was looked for, except any that an order of spins or orbitals brings, so the crystal may be unstable against one.", "No lower state came from starting with parallel spins."]}, "run_times": {"relaxation_and_ground_state": ["The learned potential PET-MAD, first guess at the structure, which DFT may not use (12 atoms): 14 s on 4 vCPUs (AMD EPYC).", "r²SCAN single point, 2 runs (12 atoms, spin-polarised): 25 s (40 k-points) and 2.1 min (32 k-points) on 4 vCPUs.", "r²SCAN single point, 4 runs (12 atoms): from 15 s (140 k-points, light settings) to 58 s (405 k-points) on 16 vCPUs, summing to 2.0 min.", "r²SCAN relaxation, 2 runs (12 atoms): 14 s (75 k-points, 5 steps) and 51 s (168 k-points, 7 steps) on 16 vCPUs (AMD EPYC).", "r²SCAN single point with band energies (12 atoms, 196 k-points, bands at 436 k-points): 54 s on 16 vCPUs (AMD EPYC).", "r²SCAN single point with density of states (12 atoms, 75 k-points, 600-point k-mesh for the density of states): 38 s on 16 vCPUs (AMD EPYC).", "r²SCAN+SOC single point with density of states (12 atoms, 75 k-points, 600-point k-mesh for the density of states): 2.2 min on 16 vCPUs (AMD EPYC).", "Together these used 2.0 vCPU-hours."]}}